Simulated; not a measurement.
{"formula": "Ti5Se4", "space_group": "I4/m", "property": "electron–phonon coupling and superconductivity", "method": {"name": "An attempt at harmonic phonons and their coupling to the electrons by linear response in r²SCAN, without spin–orbit coupling, and then at the isotropic Eliashberg equations, with an assumed μ* of 0.13, the conventional value (arXiv:cond-mat/9604124), which we take at the phonons' root mean square energy", "program": "dft", "known_error": "In our tests on 39 superconductors it gave 0.3 to 5.5 times the measured transition temperature, and typically 1.3 times, on 20 its λ was typically 1.5 times the value inferred from experiment, and a few metals that hardly superconduct, or don't, got transitions of up to 12 K."}, "notes": ["Spin fluctuations are left out, and if they are strong here they would lower the transition, or remove it."], "caution": "Some of these results are doubtful; see the notes after them.", "values": {"electron_phonon_coupling_lambda": null, "superconducting_temperature_K": null}, "structure": {"cell": {"a": 9.73, "c": 3.509}, "sites": [["Ti", "2a", 0, 0, 0], ["Ti", "8h", 0.3064, 0.3761, 0], ["Se", "8h", 0.0607, 0.2702, 0]], "relaxed_in": "r²SCAN", "starting_structure": "a calculated one from the Materials Project"}, "ground_state": {"method": "r²SCAN", "program": "dft", "energy_above_hull_meV_per_atom": 0, "magnetic_order": "antiferromagnetic", "kind_of_order_is_decided_in_this_method": false}, "notes_on_the_results": {"notes": ["No value is given. The ground state has moments, which a run in PBEsol didn't keep, and this calculation is of the crystal without them.", "The run's numbers follow all the same. They may be far off.", "The DFT code relaxed the crystal again in r²SCAN, where its volume is 1.4% smaller. Linear response gave its harmonic phonons and their coupling to the electrons, on a mesh that stands for a supercell 17 Å wide. The electrons' smearing of 0.4 eV, with which the phonons were calculated, can hide a weak charge-density wave. For the sums over the Fermi surface, the phonons and their coupling were interpolated onto a much denser mesh.", "Coupling: λ = 0.55, with 0.83 states per eV per atom at r²SCAN's Fermi level. The density of states is averaged over much less than 0.1 eV, and a mean over that range differs from it. The phonons that couple have a logarithmic mean of 20.1 meV and a root mean square of 23.6 meV, so λ⟨ω²⟩ = 306 meV². That product goes inversely as the mass of the atoms that move, so it weighs light atoms most, and compares the strength of scattering only between crystals of like masses. The highest phonon is 38.5 meV.", "Phonons under 21.2 meV give half of λ. By wavevector, the 45% of the zone that couples most strongly gives half. The three lowest of the 27 branches give 17%. By the atoms that move, Ti gives 0.29 and Se gives 0.26.", "Transition: the isotropic Eliashberg equations give 2.3 K with an assumed repulsion of μ* = 0.13 at the phonons' root mean square energy, 3.6 K with 0.10 and 1.3 K with 0.16. McMillan's formula gives 2.6 K, and Allen and Dynes's 2.7 K.", "The anisotropic equations, which let the gap vary over the Fermi surface as it can in a clean crystal, and follow the density of states away from the Fermi level, give 2.5 K. At a quarter of that temperature, the middle 90% of the states at the Fermi level have gaps of 0.30 to 0.46 meV, a spread of 46% of their mean.", "The coupling makes the electrons 1 + λ = 1.55 times as heavy, and with that their heat capacity over the temperature is γ = 27.40 mJ/(mol K²) per formula unit. The bands alone give a plasma energy of E = 2.4 eV and a Fermi speed of v = 0.22 × 10⁶ m/s, in the mean over directions. Without defects, the London penetration depth is then ħc√(1 + λ)/E = 102 nm. Mitrović's fit gives a superconducting gap of Δ = 0.35 meV for the isotropic transition, and so a coherence length of ħv/(πΔ(1 + λ)) = 85.1 nm.", "With an eighth of the points on the mesh for the Fermi surface, λ comes out 5% lower, and the transition 0.5 K lower. That is usually mostly the coarser mesh's own error, and no error bar. The full mesh's density of states is within 3% of the converged one. The phonons' own mesh wasn't refined.", "The remaining notes are on the crystal's structure and ground state.", "The magnetic order is undecided, since the lowest states are too close to rank with confidence. Only some starts reach its moments, and DFT often gives such a metal moments that the real one lacks, so this one's may not be real.", "In its magnetic order, a distortion strains the crystal by up to 1.4% and shifts atoms by up to 0.05 Å, which is averaged out in the structure that is given."]}, "run_times": {"this_property": ["r²SCAN single point, 2 runs (9 atoms): 6 s (81 k-points) and 15 s (648 k-points) on 4 vCPUs (AMD EPYC).", "r²SCAN relaxation (9 atoms, 324 k-points, 6 steps): 13 s on 16 vCPUs (AMD EPYC).", "r²SCAN DFPT electron–phonon coupling with its ground state, Boltzmann resistivity and Eliashberg equations (9 atoms, 192 k-points, 24-point q-mesh, 3,000-point fine k- and q-mesh): 7.8 h on 60 vCPUs (Intel Xeon).", "Together these used 467 vCPU-hours."]}}